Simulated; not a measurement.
{"formula": "Ni3Pt", "space_group": "Pnma", "property": "relaxed structure and formation energy", "method": {"name": "r²SCAN", "program": "dft", "known_error": "On magnetic metals in our tests, it missed measured formation enthalpies by 0.08 eV per atom and volumes by 2% on average. Its competing phases and elements may have used any of our builds. Put on one zero, their energies agreed within 0.13 meV per atom in nine of ten, but about one magnetic run in fifty ended in another state."}, "notes": ["A learned potential took the relaxation's first steps, and DFT finished it. No distortion of lower symmetry was looked for, except any that an order of spins or orbitals brings, so the crystal may be unstable against one.", "The values with spin–orbit coupling rest on a further run, with no atom moved and the spins started along c. All the others leave it out.", "The hull is built from a list of measured and predicted phases of these elements, in the same method. Most of those were relaxed by a learned potential and then loosely by DFT, which in a few left the potential's cell as it was.", "In our tests the cohesive energies of 22 transition metals missed by 0.4 eV per atom on average, and a compound carries its elements' errors in proportion.", "The states at the Fermi level are averaged over about 0.1 eV.", "A label such as Ni1 counts that element's sites, in the structure's order.", "The formation energy is relative to ferromagnetic fcc Ni and fcc Pt.", "r²SCAN can give a metal moments that are too large, or that the real one lacks, and can choose the wrong order."], "structure": {"cell": {"a": 4.487, "b": 8.361, "c": 5.13}, "sites": [["Ni", "4c", 0.0815, 0.25, 0.1245], ["Ni", "8d", 0.2417, 0.5015, 0.871], ["Pt", "4c", 0.0783, 0.25, 0.6118]], "relaxed_in": "r²SCAN", "before_relaxation": {"source": "a calculated one from the Alexandria database", "space_group": "Pnma", "cell": {"a": 4.522, "b": 8.395, "c": 5.182}, "sites": [["Ni", "4c", 0.081, 0.25, 0.1246], ["Ni", "8d", 0.2412, 0.5025, 0.87], ["Pt", "4c", 0.0774, 0.25, 0.6126]]}}, "values": {"formation_energy_eV_per_atom": -0.058, "energy_above_hull_meV_per_atom": 32, "cohesive_energy_eV_per_atom": 4.97, "band_gap_eV": 0.0, "states_at_fermi_level_per_eV_per_atom": 0.73, "unenhanced_sommerfeld_coefficient_mJ_per_K2_per_mol_of_atoms": 1.72, "density_g_per_cm3": 12.81, "volume_Å3_per_atom": 12.03, "magnetic_order": "ferromagnetic", "kind_of_order_is_decided_in_this_method": true, "net_moment_μB_per_formula_unit": 2.65, "formation_energy_with_spin_orbit_eV_per_atom": -0.056, "band_gap_with_spin_orbit_eV": 0.0, "states_at_fermi_level_with_spin_orbit_per_eV_per_atom": 0.78, "dimensions_of_bonding": 3, "is_polar": false, "nearest_neighbours_Å": {"Ni–Pt": 2.5, "Ni–Ni": 2.53}, "neighbours": {"Ni1": "4 Pt at 2.50 to 2.63 Å and 8 Ni at 2.53 to 2.59 Å [anticuboctahedron]", "Ni2": "9 Ni at 2.53 to 2.67 Å and 3 Pt (1 at 2.55 and 2 at 2.59 Å) [cuboctahedron]", "Pt": "10 Ni at 2.50 to 2.63 Å and 2 Pt at 2.65 Å [anticuboctahedron]"}, "lowest_mixture_of_other_formulas": [{"formula": "Ni4Pt", "space_group": "I4/m", "share_of_atoms": 0.5, "formation_energy_eV_per_atom": -0.066, "structure_is_from": "Alexandria"}, {"formula": "Ni7Pt3", "space_group": "C2/m", "share_of_atoms": 0.5, "formation_energy_eV_per_atom": -0.093, "structure_is_from": "Alexandria"}], "energy_above_that_mixture_meV_per_atom": 22}, "measured": ["Measured on Ni0.75Pt0.25 (alloy): saturation moment per atom 0.44 μB."], "notes_on_the_results": {"notes": ["The crystal lies 32 meV per atom above another structure of this formula, one from the Materials Project in space group Pm-3m. That structure has a formation energy of −0.090 eV per atom and 11.9 Å³ per atom, and is listed with 4 atoms in its primitive cell. On its own mesh of k-points, that structure's gap is zero in r²SCAN. The Materials Project or the COD lists a sample in that space group."]}, "run_times": {"relaxation_and_ground_state": ["The learned potential PET-OMat, first guess at the structure, which DFT may not use (16 atoms): 8 s on 4 vCPUs (AMD EPYC).", "r²SCAN single point, 2 runs (16 atoms): 21 s (240 k-points, light settings) and 35 s (48 k-points, spin-polarised) on 4 vCPUs (AMD EPYC).", "r²SCAN single point, 13 runs (16 atoms, spin-polarised): from 16 s (240 k-points, light settings) to 1.8 min (448 k-points) on 16 vCPUs (AMD EPYC), summing to 7.2 min.", "r²SCAN relaxation, 2 runs (16 atoms, 216 k-points, spin-polarised, 5 steps): 32 to 49 s each on 16 vCPUs (AMD EPYC).", "r²SCAN relaxation (16 atoms, 216 k-points, spin-polarised, 6 steps): 12 min on 16 vCPUs (AMD EPYC).", "r²SCAN single point with band energies (16 atoms, 448 k-points, bands at 212 k-points, spin-polarised): 54 s on 16 vCPUs (AMD EPYC).", "r²SCAN single point with density of states (16 atoms, 108 k-points, 864-point k-mesh for the density of states, spin-polarised): 28 s on 16 vCPUs (AMD EPYC).", "r²SCAN+SOC single point with density of states (16 atoms, 108 k-points, 864-point k-mesh for the density of states): 2.2 min on 16 vCPUs (AMD EPYC).", "Together these used 6.4 vCPU-hours."]}}